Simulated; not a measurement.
{"title": "Diffusion of Rh through RuAl, by Ru vacancies", "series": ["Guests in RuAl, on the Ru site", "Rh in intermetallic compounds, on a host atom's site"], "method": "Plane-wave PAW DFT in our DFT code, in a neutral periodic cell of the ideal crystal, of fixed size, at 0 K, with no zero-point energy or spin–orbit coupling. The learned potential PET-MAD-S 1.6 proposed starting structures, and gives none of the values. r²SCAN relaxed them with quicker settings: a 2×2×2 k-mesh, a smearing of 0.2 eV, coarser grids, larger cores for a host's late metals, and plane waves that fade out around 390 eV. r²SCAN's energies are single points at those structures, on a 5×5×5 mesh (interpolated from a coarser one) with that cutoff at 450 eV and a search for lower electronic and magnetic states, and are extrapolated from a smearing of 0.1 eV to none. PBEsol, RPBE and optB86b-vdW gave single points on the coarse mesh, with spin only where r²SCAN has moments and with those structures stretched to each one's own lattice, and take r²SCAN's correction for the mesh.", "search": "The potential found 12 forms and tried 45 paths between them. r²SCAN then made 13 relaxations, screened the saddles that could matter by single points, and made 2 climbing-image elastic bands, from bent starts. No saddle's vibrations were calculated. The search allows one vacancy, within 5.4 Å of the guest, and at most one host atom on a wrong site, so it leaves out clusters of vacancies. This is diffusion through the perfect lattice, while in a real film grain boundaries are often much faster.", "definitions": "The migration barrier is the highest saddle of the lowest path found on which the guest can travel without end, over the defect's lowest form. The pair has to travel as a whole, so the vacancy must also get round the guest, or leave it and come back. A binding energy is positive where the two attract. The activation energies are the highest saddle over the lone guest on its site, with and without the cost of making the vacancy, and hold at low temperature while few guests are paired. But where a vacancy costs less than the binding energy, most guests on these sites are paired in equilibrium, so the one with equilibrium vacancies counts from the pair, and equals the migration barrier. Clusters aren't allowed for. A guest that prefers another sort of site has to pay that difference too. A removed host atom goes to a reservoir at either of two limits. Each is where the host meets that pure element (hexagonal close-packed Ru; face-centred cubic Al) or, if that comes first, where the other element's vacancies cost nothing. Each method has its own limits, which are named as in r²SCAN. These are outer bounds, which ignore antisites, the host's other compounds and any that the guest would form. A relaxation volume is by how much the defect would swell a free crystal, and directions are on the conventional cell's three axes.", "known_errors": "Against measurements, the main method's activation energies with equilibrium vacancies, taken at a pure element's chemical potential or midway between the two and not at these records' narrower limits, were 51% off on average (2.25 eV, and at worst 101% too high, for Mo in MoSi₂) for 10 cases in TiC, ZrC, NbC, NiAl, MoSi₂, TiSi₂, CoSi₂ and TiN, and 9 were too high. That misses our mark for the values. The other functionals erred alike. The cell's size and the search's limits explain a part. The rest, which wasn't tested, is probably that real samples are off stoichiometry, and diffuse by clusters of defects or along boundaries. So diffusion in a real film may be many decades faster. The barrier wasn't checked apart from the other terms. In tests, a final mesh 1.6 times as dense moved 9 barriers by 0.01 eV on average (0.4% of their size, and 0.03 eV at most), and 21 vacancies' formation energies by 0.03 eV on average (1.4% of their size, and 0.13 eV at most). Cells of twice the size moved 14 barriers by 0.09 eV on average (3.0% of their size, and 0.39 eV at most), and 12 vacancies' formation energies by 0.07 eV on average (2.3% of their size, and 0.29 eV at most). VASP in our DFT code's place moved 7 barriers by 0.01 eV on average (0.3% of their size, and 0.02 eV at most), and 4 vacancies' formation energies by 0.01 eV on average (0.3% of their size, and 0.02 eV at most). The search can miss a lower path or form. Of 53 routes that a test searched again, twice as hard and with other potentials, 4 ended with a saddle or a resting form over 0.1 eV lower, and 2 with one that much higher, by up to 23% of the barrier. Binding energies are less sure in proportion. The denser mesh moved 7 of them by 0.03 eV on average (9% of their size, and 0.06 eV at most), and the larger cells moved 10 by 0.04 eV (10%, and 0.14 eV at most).", "host": {"name": "RuAl", "structure": "CsCl type", "space_group": "Pm-3m (221)", "r²SCAN lattice constants, Å": [2.983, 2.983, 2.983], "r²SCAN bulk modulus, GPa": 220, "supercell": "108 sites, at least 12.66 Å from their images", "formation energy, eV per atom": {"r²SCAN": -0.71, "PBEsol": -0.63, "RPBE": -0.63, "optB86b-vdW": -0.63}, "r²SCAN mean Bader charges, e": {"Ru": -2.12, "Al": 2.12}, "r²SCAN chemical potentials, in eV from the pure elements'": {"Ru-rich": {"Ru": 0.0, "Al": -1.42}, "Al-rich": {"Ru": -1.42, "Al": 0.0}}}, "values": {"migration barrier, eV": {"r²SCAN": 2.18, "PBEsol": 2.37, "RPBE": 2.1, "optB86b-vdW": 2.18}, "vacancy's formation energy, eV": {"against pure Ru": {"r²SCAN": 1.78, "PBEsol": 1.76, "RPBE": 1.62, "optB86b-vdW": 1.69}, "Ru-rich": {"r²SCAN": 1.78, "PBEsol": 1.76, "RPBE": 1.62, "optB86b-vdW": 1.69}, "Al-rich": {"r²SCAN": 0.35, "PBEsol": 0.51, "RPBE": 0.35, "optB86b-vdW": 0.44}}, "activation energy with equilibrium vacancies, eV": {"Ru-rich": {"r²SCAN": 3.9, "PBEsol": 4.08, "RPBE": 3.66, "optB86b-vdW": 3.83}, "Al-rich": {"r²SCAN": 2.48, "PBEsol": 2.83, "RPBE": 2.39, "optB86b-vdW": 2.57}}, "binding energy of the lowest pair, eV": {"r²SCAN": 0.06, "PBEsol": 0.05, "RPBE": 0.05, "optB86b-vdW": 0.05}, "activation energy at a fixed concentration of vacancies, eV": {"r²SCAN": 2.12, "PBEsol": 2.31, "RPBE": 2.04, "optB86b-vdW": 2.13}, "r²SCAN binding energy of a pair 5.17 Å apart, eV": 0.01, "the path's highest hop that moves the guest": {"in which": "the guest moves 2.98 Å", "its top over the lowest pair, eV": {"r²SCAN": 2.12, "PBEsol": 2.34, "RPBE": 2.02, "optB86b-vdW": 2.15}}, "directions": "That barrier is for travel in all three dimensions.", "agreement": "r²SCAN, PBEsol, RPBE and optB86b-vdW put the migration barrier from 2.10 to 2.37 eV, a spread of 12% of r²SCAN's value."}, "rates": {"about": "Each is log₁₀ of a rate in s⁻¹, as ν exp(−E/kT) with that functional's energy. ν is 3.3 THz, the frequency in a sine-shaped well of the limiting hop's r²SCAN height, length and mass. That leaves out the entropy and the number of equivalent hops, which can add two or more decades, and an error of 0.1 eV is 0.75 decades at 400 °C.", "one pair's passages over the highest saddle": {"100 °C": {"r²SCAN": -17.0, "PBEsol": -19.4, "RPBE": -15.8, "optB86b-vdW": -17.0}, "400 °C": {"r²SCAN": -3.8, "PBEsol": -5.2, "RPBE": -3.2, "optB86b-vdW": -3.8}, "800 °C": {"r²SCAN": 2.3, "PBEsol": 1.4, "RPBE": 2.7, "optB86b-vdW": 2.3}}}, "the lowest form, in r²SCAN": {"form": "The guest is on a site of Ru, 0.0 Å from its centre. Empty site: Ru (3.0 Å from the guest).", "guest's nearest atoms' distances, Å": {"Al": [2.59, 2.59, 2.59, 2.59, 2.6, 2.6, 2.6, 2.6], "Ru": [2.96, 2.96, 2.96, 2.96, 2.99]}, "guest's Bader charge, e": -2.12, "guest's Bader volume, Å³": 23.0, "guest's moment, μB": 0.0, "relaxation volume, Å³": -1.9, "atoms around the guest (x y z from it, Å)": "Al -1.50 1.50 1.49; Al 1.50 -1.50 1.49; Al 1.50 1.50 1.49; Al -1.50 -1.50 1.49; Al -1.50 1.50 -1.50; Al 1.50 -1.50 -1.50; Al 1.50 1.50 -1.50; Al -1.50 -1.50 -1.50; Ru 0.00 2.96 0.01; Ru -2.96 0.00 0.01; Ru 2.96 0.00 0.01; Ru 0.00 -2.96 0.01; Ru 0.00 0.00 -2.99"}, "the highest saddle, in r²SCAN": {"on a hop in which": "an atom of Ru moves 2.97 Å", "that atom's nearest atoms' distances, Å": {"Al": [2.38, 2.38, 2.38, 2.38]}, "guest's nearest atoms' distances, Å": {"Al": [2.57, 2.57, 2.58, 2.58, 2.61, 2.61, 2.63, 2.63], "Ru": [2.9, 2.99, 3.0, 3.01, 3.01, 3.3]}, "guest's Bader charge, e": -1.99, "guest's Bader volume, Å³": 22.0, "guest's moment, μB": 0.0, "relaxation volume, Å³": 1.7, "atoms around the guest (x y z from it, Å)": "Al 1.46 1.68 1.28; Al 1.46 -1.68 1.28; Al -1.50 1.49 1.47; Al -1.50 -1.49 1.47; Al 1.47 1.52 -1.54; Al 1.47 -1.52 -1.54; Al -1.55 -1.48 -1.53; Al -1.55 1.48 -1.53; Ru 2.90 0.00 0.00; Ru -2.99 0.00 0.00; Ru -0.03 0.00 -3.00; Ru -0.08 -3.01 -0.07; Ru -0.08 3.01 -0.07; Ru 1.46 0.00 2.96"}, "path": {"about": "Energies here are r²SCAN's with the quicker settings, over form A, which is the lowest with the final ones. These hops can be repeated without end, and each round advances the guest by 1.72 Å along [1 1 1] on average.", "forms": {"A": {"energy, eV": 0.0, "form": "The guest is on a site of Ru, 0.0 Å from its centre. Empty site: Ru (3.0 Å from the guest)."}, "B": {"energy, eV": 0.07, "form": "The guest is on a site of Ru, 0.01 Å from its centre. Empty site: Ru (4.2 Å from the guest)."}}, "hops": [{"from": "A", "to": "B", "in which": "an atom of Ru moves 2.97 Å", "top, eV": 2.06}, {"from": "B", "to": "A", "in which": "an atom of Ru moves 2.97 Å", "top, eV": 2.06}, {"from": "A", "to": "A", "in which": "the guest moves 2.98 Å", "top, eV": 2.17}]}, "run_times": ["r²SCAN relaxation of the perfect supercell, in our DFT code (108 atoms): 33 s on 16 vCPUs (AMD EPYC).", "r²SCAN single points at the full cutoff, on the fine mesh with a search for lower electronic states, and on the coarse mesh, in our DFT code, 7 runs (107 to 108 atoms): 848 to 2,334 s each on 16 vCPUs (AMD EPYC, Intel Xeon).", "single points in PBEsol, RPBE, optB86b-vdW, in our DFT code, 4 runs (107 to 108 atoms): 70 to 884 s each on 8 vCPUs (AMD EPYC, Intel Xeon).", "relaxations of a reference crystal or molecule in each functional, in our DFT code, 8 runs (1 to 2 atoms): 5 to 14 s each on 8 vCPUs (AMD EPYC).", "a search for forms and paths with the learned potential PET-MAD-S 1.6, which only proposes structures (107 atoms): 798 s on 8 vCPUs (AMD EPYC).", "a stretch of the search for the lowest path, which is many r²SCAN relaxations and elastic bands, in our DFT code (107 atoms): 1,081 s on 16 vCPUs (AMD EPYC).", "a search for single sites' forms with the learned potential PET-MAD-S 1.6, which only proposes structures, 2 runs (107 to 108 atoms): 74 to 161 s each on 4 vCPUs (AMD EPYC).", "r²SCAN relaxations of one site, in our DFT code, 2 runs (107 to 108 atoms): 70 to 136 s each on 8 vCPUs (AMD EPYC, Intel Xeon)."]}